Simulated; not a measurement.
{"formula": "Ba2Mg3F10", "space_group": "C2/m", "property": "Seebeck coefficient against doping and temperature", "of": {"carriers": "holes"}, "method": {"name": "Boltzmann equation at a constant relaxation time, on r²SCAN's bands with spin–orbit coupling", "program": "The DFT code and BoltzTraP2 26.3.1", "known_error": "In our only tests with gaps over 1 eV in r²SCAN, on three oxides and TiCoSb, whose gaps reach 2.2 eV, it fell short of all 14 measured coefficients, typically by a third. Our checks add no k-points between the lines that a note describes, so a value can occasionally be off by several times what they show, above all where many bands cross near an edge, as in a supercell."}, "notes": ["Each mass is that of one parabolic band with as many holes and the same conductivity or Seebeck coefficient.", "The values without an axis are for grains of all orientations side by side. In so low a symmetry the axes are the conductivity's principal ones, which are found anew at each doping and temperature.", "While one sign of carrier conducts, the coefficient depends on how the relaxation time changes with energy, and not on its length. The second set of values has scattering in proportion to the density of states, which in doped crystals missed measurements by more, nearly always falling short, and sometimes had the wrong sign.", "Doping only moves the Fermi level in the static crystal's bands, which is crude at 10²¹ per cm³. Phonon drag and polarons are left out, and whether the crystal can be so doped or so heated isn't calculated.", "The remaining notes are on the crystal's structure and ground state.", "The gap of a halide in r²SCAN is typically 25 to 35% too narrow, by our tests."], "caution": "Some of these results are doubtful; see the notes after them.", "values": {"net_doping_per_cm3": [1e+18, 1e+19, 1e+20, 1e+21], "seebeck_coefficient_microvolt_per_K": {"300 K": [744, 546, 348, 154], "600 K": [833, 635, 437, 242], "900 K": [888, 690, 491, 296]}, "seebeck_coefficient_with_scattering_by_density_of_states_microvolt_per_K": {"300 K": [693, 495, 297, 107], "600 K": [794, 595, 397, 204], "900 K": [858, 660, 462, 268]}, "seebeck_coefficient_by_axis_microvolt_per_K": {"best conducting": {"300 K": [755, 557, 358, 160], "600 K": [816, 617, 419, 221], "900 K": [861, 662, 464, 267]}, "second": {"300 K": [736, 538, 340, 153], "600 K": [867, 668, 471, 281], "900 K": [918, 720, 522, 326]}, "third": {"300 K": [724, 526, 328, 137], "600 K": [834, 636, 438, 247], "900 K": [906, 708, 510, 316]}}, "conductivity_over_relaxation_time_1e18_per_ohm_m_s": {"300 K": [0.0013, 0.013, 0.13, 1.0], "600 K": [0.00061, 0.0061, 0.06, 0.55], "900 K": [0.00044, 0.0044, 0.044, 0.42]}, "conductivity_over_relaxation_time_by_axis_1e18_per_ohm_m_s": {"best conducting": {"300 K": [0.0022, 0.021, 0.21, 1.8], "600 K": [0.00099, 0.0099, 0.098, 0.89], "900 K": [0.00064, 0.0064, 0.064, 0.6]}, "second": {"300 K": [0.00093, 0.0093, 0.09, 0.69], "600 K": [0.00049, 0.0049, 0.049, 0.46], "900 K": [0.00042, 0.0042, 0.041, 0.41]}, "third": {"300 K": [0.00079, 0.0079, 0.076, 0.55], "600 K": [0.00034, 0.0034, 0.034, 0.3], "900 K": [0.00026, 0.0026, 0.026, 0.25]}}, "fermi_level_below_the_valence_band_top_eV": {"300 K": [-0.18, -0.12, -0.06, 0.01], "600 K": [-0.42, -0.3, -0.18, -0.06], "900 K": [-0.67, -0.49, -0.31, -0.13]}, "conductivity_mass_in_electron_masses": {"300 K": [22, 22, 22, 28], "600 K": [46, 46, 47, 51], "900 K": [64, 64, 65, 68]}, "seebeck_mass_in_electron_masses": {"300 K": [7.0, 7.0, 6.9, 6.3], "600 K": [6.9, 6.9, 6.9, 6.9], "900 K": [7.1, 7.1, 7.1, 7.1]}, "highest_power_factor_over_relaxation_time_1e10_W_per_m_K2_s": {"300 K": 2.6, "600 K": 3.2, "900 K": 3.6}, "doping_at_that_power_factor_per_cm3": {"300 K": 6e+20, "600 K": 1e+21, "900 K": 1e+21}, "seebeck_coefficient_at_that_power_factor_microvolt_per_K": {"300 K": 195, "600 K": 242, "900 K": 296}, "gap_of_these_bands_eV": 8.19}, "structure": {"cell": {"a": 18.487, "b": 5.931, "c": 7.783, "beta": 112}, "sites": [["Ba", "4i", 0.1143, 0, 0.7203], ["Ba", "4i", 0.2172, 0, 0.3154], ["Mg", "4g", 0, 0.2465, 0], ["Mg", "4i", 0.3227, 0, 0.984], ["Mg", "4i", 0.4262, 0, 0.5456], ["F", "4e", 0.25, 0.25, 0], ["F", "4h", 0, 0.2805, 0.5], ["F", "4i", 0.0168, 0, 0.1801], ["F", "4i", 0.2634, 0, 0.7195], ["F", "4i", 0.3664, 0, 0.2566], ["F", "4i", 0.4781, 0, 0.8179], ["F", "8j", 0.1107, 0.2473, 0.0263], ["F", "8j", 0.148, 0.262, 0.4736]], "relaxed_in": "r²SCAN", "starting_structure": "a calculated one from the Materials Project"}, "ground_state": {"method": "r²SCAN", "program": "dft", "energy_above_hull_meV_per_atom": 0, "magnetic_order": "none"}, "notes_on_the_results": {"notes": ["The holes are so heavy that they may hop rather than move in bands, which the calculation assumes.", "The bands have a gap of 8.19 eV, against a gap of 8.20 eV without spin–orbit coupling.", "Within 0.3 eV of their top, the valence bands have maxima at the zone-boundary point k = (1, 0, −0.5) (one valley), at Γ (one valley, 0.01 eV lower), at Γ (one valley, 0.05 eV lower), at Γ (one valley, 0.12 eV lower) and further off at other points. Here k is in the reciprocal axes of the conventional cell. Valleys with a barrier of under 15 meV between them count as one. Where two bands cross, the interpolation can make the crossing look like a valley.", "The sums count the calculated bands' states within 1.2 eV of the band edges, with BoltzTraP2's limit on the Fermi function's argument (fd._FD_XMAX) set to 60. For the second set, our script finds the mean squared velocity at each energy in bins of 0.005 meV, on up to eight randomly shifted k-meshes.", "BoltzTraP2 interpolated the bands from 405 k-points that symmetry leaves distinct, and misses further points near the edges by about 1 meV. The crystal's lattice planes lie up to 8.6 Å apart, so each k-point near a band edge was put on a line of 16 across the zone, at right angles to those planes. As a check, the sums were repeated with lines of half as many, and with a Fourier series that is smoother from one line to the next, each time with other random shifts. That changes the given tables of Seebeck coefficients and conductivities by 4% or less, with a coefficient's size taken as at least 86 μV/K and at most 500.", "The highest power factor is sought among the dopings of 10¹⁷ to 10²¹ per cm³ that give the coefficient the carriers' own sign, and leave the Fermi level within 0.5 eV of the gap. At 600 and 900 K it is still rising at one of those limits."]}, "run_times": {"this_property": ["r²SCAN+SOC single point with band energies, 3 runs (30 atoms, 24 k-points): from 40 s (bands at 35 k-points) to 65 s (bands at 72 k-points) on 16 vCPUs (AMD EPYC), summing to 2.4 min.", "r²SCAN+SOC single point with band energies, 2 runs (30 atoms, 24 k-points, bands at 150 k-points): 3.8 to 4.5 min each on 16 vCPUs (Intel Xeon).", "BoltzTraP2, band interpolation and Boltzmann transport, 3 runs (30 atoms, 35 bands): from 56 s to 79 s (both of those: 405 irreducible k-points) on 4 vCPUs (AMD EPYC), summing to 3.5 min.", "BoltzTraP2, band interpolation and search for valleys (30 atoms, 35 bands, 111 irreducible k-points): 3 s on 4 vCPUs (AMD EPYC).", "Together these used 3.1 vCPU-hours."]}}